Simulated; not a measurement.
{"material": "amorphous Al₄₁Hf₃₄Si₂₅ oxide", "nominal_atomic_percent": {"Al": 14.67, "Hf": 12.16, "O": 64.22, "Si": 8.94}, "how_its_cells_were_made": "The learned potential PET-MAD-S 1.6 cooled 6 melts of about 100 atoms (starting temperature 4100 to 4400 K) at 89 to 97 K/ps, with its pressure corrected to DFT's, to 45% of their starting temperature, and then to 300 K in a few ps. VASP, in r²SCAN+rVV10 without spin, then relaxed each glass's atoms and volume at 0 K. Springs kept the hot anions from pairing. So fast a quench leaves more disorder than a real glass has, and the composition may really crystallise or unmix.", "cell": "Number 5 of 6. One cell's values scatter about the glass's.", "atoms_in_the_cell": {"Al": 14, "Hf": 12, "O": 63, "Si": 9}, "structure": {"method": "A learned potential's quench, last relaxed in r²SCAN+rVV10 by our DFT code.", "cubic_cell_side_angstrom": 10.711, "positions_angstrom": {"Al": [[8.66, 8.28, 3.35], [10.48, 7.43, 9.72], [5.07, 2.9, 4.57], [1.45, 1.39, 8.49], [2.53, 2.55, 6.09], [8.24, 0.6, 2.86], [8.15, 10.69, 5.59], [7.61, 3.94, 10.45], [6.12, 1.82, 1.74], [9.35, 6.19, 1.31], [0.08, 1.45, 4.27], [9.12, 7.55, 6.22], [2.99, 4.12, 8.85], [2.11, 9.69, 8.01]], "Hf": [[7.18, 7.11, 9.45], [3.93, 8.17, 5.39], [3.91, 7.48, 8.69], [1.24, 6.49, 7.08], [5.47, 10.34, 3.67], [9.34, 9.75, 8.31], [0.01, 0.04, 0.41], [9.12, 3.78, 2.86], [4.86, 0.27, 6.92], [3.24, 10.36, 0.54], [6.42, 6.47, 3.61], [0.81, 6.91, 3.6]], "O": [[2.23, 2.89, 7.82], [4.56, 1.16, 0.32], [4.74, 4.68, 4.15], [2.9, 0.49, 7.61], [6.68, 2.58, 5.23], [4.18, 2.03, 5.87], [6.78, 5.38, 10.24], [9.34, 0.78, 9.73], [5.58, 6.72, 5.59], [1.29, 0.26, 4.13], [10.45, 9.11, 10.11], [6.59, 0.15, 2.03], [8.84, 4.42, 0.97], [8.47, 0.83, 7.37], [7.78, 9.01, 9.16], [2.38, 8.23, 7.08], [1.89, 4.4, 10.21], [2.48, 3.78, 4.89], [5.38, 7.74, 10.24], [5.33, 8.32, 3.82], [0.01, 6.97, 5.47], [3.97, 8.68, 1.33], [0.71, 2.22, 5.82], [9.62, 0.33, 1.9], [1.67, 0.95, 10.23], [7.66, 4.71, 4.15], [0.53, 6.52, 0.77], [0.42, 4.71, 7.03], [7.75, 2.32, 2.45], [10.69, 2.76, 3.15], [3.94, 10.12, 5.18], [4.73, 8.86, 7.3], [9.1, 1.04, 4.53], [6.77, 4.63, 6.69], [7.92, 7.09, 2.2], [9.1, 3.48, 5.98], [2.36, 5.66, 2.94], [3.3, 6.52, 0.06], [7.85, 9.79, 3.8], [8.1, 7.31, 4.73], [8.97, 9.31, 6.33], [5.1, 1.93, 3.15], [3.09, 5.68, 7.96], [0.59, 10.54, 8.02], [7.83, 6.85, 7.33], [1.52, 10.0, 1.64], [10.22, 7.68, 7.87], [4.43, 3.37, 9.38], [5.27, 6.37, 1.96], [3.58, 10.64, 2.7], [9.02, 6.76, 10.35], [2.96, 9.21, 9.52], [1.34, 6.78, 9.22], [5.57, 6.46, 8.16], [10.45, 2.41, 8.13], [5.62, 1.13, 8.58], [10.07, 5.6, 2.9], [2.72, 6.35, 5.32], [2.29, 8.51, 3.86], [6.44, 2.63, 0.16], [8.16, 3.14, 8.99], [6.37, 0.04, 5.56], [10.32, 8.29, 2.91]], "Si": [[1.76, 5.92, 10.62], [3.12, 5.09, 4.24], [5.22, 2.08, 9.83], [10.53, 3.28, 6.72], [6.42, 6.17, 6.84], [2.16, 10.01, 3.21], [8.93, 1.84, 8.58], [4.54, 7.28, 0.89], [7.57, 3.82, 5.55]]}}, "density": {"method": "The volume that VASP's r²SCAN+rVV10 gave after the learned potential's quench.", "known_error": "It was 4% from the measured density (root mean square) in 45 oxide glasses and dense films.", "g_per_cm3": 5.11}, "thermal_conductivity": {"method": "Calculated by the harmonic theory of Allen and Feldman, in r²SCAN+rVV10 without spin, by our plane-wave PAW DFT code. That relaxed the cell's atoms again at its volume, to 0.003 eV/Å, and found its force constants by perturbation theory, at 500 eV and Γ. They were interpolated to 4×4×4 wavevectors, with the long-ranged forces of the Born charges. A mode's diffusivity sums its couplings to the others by the heat flux, and we gave that sum's delta function a Gaussian's standard deviation of 1.4 meV, which is four spacings of the lower half of the modes. The modes have Bose–Einstein statistics, and the structure is frozen at every temperature. Anharmonicity, the long free paths of sound waves, any electrons' heat and a film's interfaces are left out.", "known_error": "It usually reads low, and it failed its check on films. For about 55 bulk oxide glasses at room temperature, it gave a median 0.8 of the measured value, and 0.65 to 1.1 for eight in ten. About a quarter of those were measured as diffusivities, which we multiplied by our own heat capacities. For 19 oxide and nitride films the median was 0.8 too, but that range was 0.5 to 1.6, and it predicted the changes between one laboratory's films no better than assuming none. In–Zn and In–Ga–Zn oxides read 0.45 to 0.75, and no oxide of Hf or Zr could be checked. Other temperatures are nearly unchecked, and the cold values can be much lower still, as Si₃N₄'s was at 100 K.", "at_300_k_w_per_m_k": 0.773, "along_x_y_and_z_at_300_k_w_per_m_k": [0.845, 0.734, 0.741], "by_temperature_w_per_m_k": {"100 K": 0.348, "150 K": 0.501, "200 K": 0.619, "250 K": 0.708, "300 K": 0.773, "400 K": 0.86, "500 K": 0.912, "600 K": 0.944}}, "dielectric_response": {"method": "Perturbation theory in r²SCAN+rVV10 by our DFT code, on a shifted 2×2×2 mesh, with the ions' part from the harmonic modes at Γ. One soft mode can dominate that part in a cell.", "known_error": "These weren't themselves checked against measurements. In 356 oxide cells both constants were a median 2% above those of a method in VASP, whose static constant erred by about 25% against measured oxides. That one was 1.6 to 1.8 times too high for five of nine films with much La or Zr, and only 0.4 to 0.6 of the four highest measured constants, those of Nb₂O₅, SrTa₂O₆, LaLuO₃ and a bismuth borate.", "electronic_dielectric_constant": 3.09, "static_dielectric_constant": 10.5, "mean_born_charges_e": {"Al": 2.86, "Hf": 4.57, "O": -1.99, "Si": 3.39}}, "run_times": ["r²SCAN+rVV10 relaxation, perturbation theory with a field and Allen–Feldman sums in our DFT code (98 atoms): 564 s on 16 vCPUs (AMD EPYC)."]}